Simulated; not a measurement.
{"material": "amorphous SiO₂/largely crystalline HfO₂ with an oxide layer of 75% La and 25% Zr", "family": "dipole layers between amorphous silica and largely crystalline hafnia", "design": {"dopant": "La", "codopant": "Zr", "share": 25}, "added_cations_1e14_per_cm2": {"La": 5.44, "Zr": 1.81}, "method": "Learned potentials made this structure. NEP89 quenched the two films, and PET-MAD relaxed them, and then, with every mass set to 25 u, melted the middle of the stack at 5000 K, held it at 3200 K for 4.5 ps, cooled it to 1400 K in 9 ps and then to 100 K, and relaxed it. r²SCAN at 500 eV (PAW, Γ point, dipole correction) then relaxed it for up to 12 steps, towards 0.12 eV/Å. Atoms tagged 0 stayed where the potentials put them, and those tagged 2 moved as one body. The undoped stacks' and crystalline oxides' values were calculated beforehand in the DFT code, with the same PAW files. A threshold shift is the vacuum step of a blank, which is the same stack with a layer of HfO₂, less this stack's.", "check_against_measurements": "This method missed its check: for six elements, differences between mean shifts were 0.32 V off, where 0.25 was allowed and predicting no change gives 0.44. That supports a large change's direction, and not its size. The other quantities are unchecked. No measured shift was compared for Zr.", "limits": "There is no silicon channel, gate metal or fixed charge, and the layer was put at the interface by hand. The potentials have no explicit long-range electrostatics. PET-MAD's energies favour large dipoles more than r²SCAN's do, so it probably exaggerates differences between layers. The slab's free faces can set its gap. The melt's height is fixed by an assumed volume for each oxide, which the added thickness mostly repeats.", "note": "This is one small glass. Its step scatters from glass to glass by 0.6 to 1.2 V, depending on the layer, so only the mean of many is a prediction. A state's shares are as the DFT code divides it among the atoms, and another division would give other shares.", "zero_of_the_shifts": "The blank only adds HfO₂ to HfO₂, which should shift nothing, yet its vacuum step lies 0.26 ± 0.05 V from that of the stack with no layer, for an unknown cause. So the zero of these shifts is unsure by about that much, and those from the blank were mostly more negative than the measured ones.", "threshold_shift_of_all_cells_V": {"mean": -0.582, "standard_error": 0.071, "cells": 128, "mean_from_the_stack_with_no_layer": -0.317}, "r2SCAN": {"vacuum_step_hafnia_less_silica_eV": -2.518, "slab_gap_eV": 3.536, "highest_filled_state_shares": {"O": 0.93, "Si": 0.03, "Hf": 0.0, "La": 0.04, "Zr": 0.0}, "lowest_empty_state_shares": {"O": 0.4, "Si": 0.0, "Hf": 0.6, "La": 0.0, "Zr": 0.0}, "threshold_shift_V": 0.822, "largest_force_left_eV_per_angstrom": 0.113, "dopants": {"La": {"effective_coordination_number": 4.89, "oxygen_bond_angstrom": 2.407, "share_of_its_oxygens_on_Si": 0.5, "share_of_its_oxygens_on_Hf": 0.5}, "Zr": {"effective_coordination_number": 6.55, "oxygen_bond_angstrom": 2.141, "share_of_its_oxygens_on_Si": 0.08, "share_of_its_oxygens_on_Hf": 0.83}}, "Si_O_Si_bridges": 42, "oxygens_on_one_Si": 12, "O_O_bonds": 0}, "structure_from_the_learned_potentials": {"cell_angstrom": [10.5, 10.5, 30.0], "elements": "O O O O O Si Si O O O O O O O Si O O Si O O O Si Si Si Si O O Si O O O Si O Si O O O O O O O Si O O O Si O Si O O Si Si O O Si O Si O O Si Si O O O Si O Si O O Si O Si O O O O Hf Hf O Hf Hf O O O O O O O O Hf O O Hf Hf O Hf O Hf Hf O O O Hf O Hf Hf O Hf O Hf O O O O Hf O Hf Hf O Hf O Hf O Hf O O O O O O O O O O O O O O O Hf Hf Hf O O La O O O O La O La La O La Zr Zr O O O O La O O O", "tags": "000100001100000111100001011101001111100100100110101111101101001110011110211212212211111222212122211111211222112122121222111211122212112221212112111111111111111111111", "positions_angstrom": [[8.595, 2.858, 5.488], [7.49, 2.323, 7.799], [4.572, 2.184, 8.083], [5.445, 6.213, 11.814], [8.938, 7.068, 8.74], [7.246, 3.088, 6.39], [4.482, 1.883, 6.494], [7.182, 4.684, 6.672], [7.169, 3.862, 12.362], [4.565, 0.166, 9.856], [0.291, 10.341, 8.153], [3.583, 8.041, 6.037], [9.866, 8.601, 6.447], [5.073, 6.066, 6.601], [10.054, 2.414, 6.091], [0.024, 4.161, 11.839], [3.022, 6.989, 12.468], [4.473, 1.799, 9.709], [3.115, 2.412, 10.272], [5.875, 2.416, 5.81], [7.478, 7.368, 6.638], [3.532, 6.531, 6.641], [8.811, 2.454, 8.721], [7.103, 0.083, 13.635], [6.568, 6.095, 7.175], [9.006, 3.762, 9.612], [2.194, 9.758, 10.676], [4.397, 3.942, 14.487], [2.935, 6.519, 8.161], [3.293, 5.389, 10.407], [10.207, 0.818, 5.753], [3.209, 9.513, 6.624], [4.672, 3.156, 13.064], [8.489, 8.832, 11.606], [1.409, 1.11, 12.532], [5.828, 9.698, 14.23], [8.989, 1.145, 9.633], [2.65, 5.409, 5.827], [6.499, 6.269, 8.796], [5.689, 2.324, 10.722], [4.184, 0.282, 6.249], [2.167, 3.931, 6.368], [0.776, 5.408, 9.692], [8.343, 9.506, 8.266], [10.048, 2.59, 7.701], [7.767, 6.705, 9.778], [5.598, 5.057, 14.749], [9.527, 10.202, 9.163], [8.665, 5.806, 10.827], [0.786, 3.398, 5.665], [4.049, 6.667, 11.224], [2.102, 10.23, 12.232], [9.646, 9.351, 10.559], [4.124, 8.009, 10.303], [2.355, 7.744, 13.706], [2.064, 4.099, 8.002], [3.524, 9.429, 9.788], [3.483, 8.505, 14.728], [1.741, 9.798, 6.029], [9.953, 4.762, 10.489], [8.673, 8.107, 7.471], [3.147, 9.31, 8.227], [1.422, 9.012, 13.168], [8.226, 0.042, 14.8], [4.222, 9.946, 14.228], [3.262, 2.797, 5.963], [2.335, 5.307, 9.073], [7.387, 7.945, 10.746], [3.688, 10.165, 12.719], [6.074, 2.72, 12.261], [6.55, 1.544, 13.292], [0.245, 10.005, 6.563], [3.902, 2.77, 24.445], [5.142, 2.677, 20.78], [2.488, 6.242, 20.559], [1.46, 2.769, 24.505], [8.697, 0.887, 20.236], [2.61, 4.519, 24.08], [9.11, 8.018, 22.491], [0.544, 9.74, 18.544], [0.021, 6.268, 22.981], [9.151, 9.774, 24.441], [4.954, 6.206, 20.911], [4.539, 9.63, 17.086], [6.875, 6.465, 17.164], [4.58, 1.464, 18.514], [9.707, 5.072, 18.615], [9.15, 2.773, 24.444], [6.709, 2.771, 24.498], [2.609, 1.018, 24.079], [6.39, 1.021, 22.68], [8.948, 6.348, 15.379], [7.856, 4.52, 24.072], [3.657, 4.578, 20.341], [1.46, 9.767, 24.504], [0.023, 2.77, 22.975], [9.112, 1.027, 22.487], [1.178, 2.58, 19.226], [3.791, 1.076, 20.383], [9.992, 7.958, 18.894], [10.072, 1.188, 18.782], [3.711, 6.183, 16.541], [2.609, 8.017, 24.081], [1.302, 6.824, 17.241], [5.368, 5.168, 16.868], [5.271, 6.271, 22.971], [6.385, 4.521, 22.681], [7.856, 8.02, 24.073], [7.375, 1.043, 18.434], [3.241, 0.913, 16.98], [3.862, 1.021, 22.493], [7.098, 3.732, 17.311], [6.709, 6.271, 24.497], [3.902, 9.773, 24.451], [8.814, 7.957, 20.484], [3.861, 8.025, 22.494], [3.824, 7.82, 20.4], [7.859, 1.021, 24.07], [1.138, 1.02, 22.689], [0.025, 9.768, 22.974], [10.252, 6.246, 20.909], [8.84, 4.653, 20.434], [2.617, 2.79, 20.62], [5.272, 2.77, 22.972], [1.908, 4.5, 18.837], [2.167, 8.331, 19.154], [10.305, 2.948, 20.751], [1.136, 4.521, 22.694], [1.462, 6.268, 24.512], [3.905, 6.271, 24.448], [9.728, 9.804, 17.002], [6.71, 9.771, 24.499], [9.736, 3.667, 16.194], [4.654, 9.74, 20.734], [9.107, 4.527, 22.488], [3.858, 4.525, 22.491], [9.151, 6.27, 24.452], [4.892, 4.365, 18.726], [1.138, 8.015, 22.692], [6.201, 2.702, 18.89], [5.271, 9.772, 22.975], [8.598, 5.152, 16.901], [7.656, 9.549, 20.044], [6.387, 8.022, 22.682], [7.312, 5.919, 13.06], [7.766, 2.901, 20.201], [7.635, 10.057, 12.206], [4.661, 7.61, 18.594], [4.353, 3.358, 16.036], [6.47, 8.901, 17.958], [2.104, 0.646, 19.321], [9.969, 8.352, 14.984], [2.115, 3.238, 12.082], [2.85, 4.367, 14.195], [8.908, 1.485, 16.572], [0.972, 6.394, 19.17], [3.149, 8.045, 17.154], [10.166, 9.872, 20.724], [1.374, 6.896, 14.622], [7.736, 6.309, 20.246], [8.967, 7.951, 12.872], [1.666, 4.738, 16.121], [1.766, 2.293, 17.224], [1.919, 9.816, 16.969], [3.716, 0.712, 15.087]]}, "structure_after_r2SCAN": {"cell_angstrom": [10.5, 10.5, 30.0], "elements": "O O O O O Si Si O O O O O O O Si O O Si O O O Si Si Si Si O O Si O O O Si O Si O O O O O O O Si O O O Si O Si O O Si Si O O Si O Si O O Si Si O O O Si O Si O O Si O Si O O O O Hf Hf O Hf Hf O O O O O O O O Hf O O Hf Hf O Hf O Hf Hf O O O Hf O Hf Hf O Hf O Hf O O O O Hf O Hf Hf O Hf O Hf O Hf O O O O O O O O O O O O O O O Hf Hf Hf O O La O O O O La O La La O La Zr Zr O O O O La O O O", "tags": "000100001100000111100001011101001111100100100110101111101101001110011110211212212211111222212122211111211222112122121222111211122212112221212112111111111111111111111", "positions_angstrom": [[8.595, 2.858, 5.488], [7.49, 2.323, 7.799], [4.572, 2.184, 8.083], [5.467, 6.217, 11.742], [8.938, 7.068, 8.74], [7.246, 3.088, 6.39], [4.482, 1.883, 6.494], [7.182, 4.684, 6.672], [7.138, 3.82, 12.389], [4.579, 0.147, 9.867], [0.291, 10.341, 8.153], [3.583, 8.041, 6.037], [9.866, 8.601, 6.447], [5.073, 6.066, 6.601], [10.054, 2.414, 6.091], [-0.043, 4.209, 11.867], [3.034, 6.953, 12.419], [4.462, 1.773, 9.685], [3.078, 2.337, 10.236], [5.875, 2.416, 5.81], [7.478, 7.368, 6.638], [3.532, 6.531, 6.641], [8.811, 2.454, 8.721], [6.948, 0.058, 13.507], [6.568, 6.095, 7.175], [9.002, 3.769, 9.611], [2.116, 9.748, 10.546], [4.263, 3.926, 14.372], [2.935, 6.519, 8.161], [3.315, 5.364, 10.383], [10.207, 0.818, 5.753], [3.209, 9.513, 6.624], [4.58, 3.177, 12.949], [8.401, 8.875, 11.531], [1.262, 1.06, 12.436], [5.676, 9.662, 14.1], [9.0, 1.15, 9.636], [2.65, 5.409, 5.827], [6.499, 6.269, 8.796], [5.68, 2.342, 10.663], [4.184, 0.282, 6.249], [2.167, 3.931, 6.368], [0.78, 5.398, 9.715], [8.343, 9.506, 8.266], [10.048, 2.59, 7.701], [7.752, 6.714, 9.758], [5.417, 5.093, 14.624], [9.527, 10.202, 9.163], [8.638, 5.825, 10.821], [0.786, 3.398, 5.665], [4.06, 6.653, 11.172], [1.981, 10.204, 12.089], [9.632, 9.361, 10.565], [4.114, 8.012, 10.291], [2.252, 7.728, 13.555], [2.064, 4.099, 8.002], [3.52, 9.429, 9.77], [3.307, 8.55, 14.622], [1.741, 9.798, 6.029], [9.926, 4.782, 10.488], [8.673, 8.107, 7.471], [3.147, 9.31, 8.227], [1.309, 8.964, 12.99], [8.062, -0.009, 14.675], [4.077, 9.964, 14.081], [3.262, 2.797, 5.963], [2.335, 5.307, 9.073], [7.34, 7.98, 10.664], [3.569, 10.125, 12.566], [6.008, 2.729, 12.208], [6.386, 1.53, 13.258], [0.245, 10.005, 6.563], [3.6, 2.884, 24.201], [4.882, 2.783, 20.549], [2.241, 6.373, 20.325], [1.158, 2.883, 24.262], [8.429, 0.992, 19.959], [2.307, 4.632, 23.836], [8.808, 8.132, 22.247], [0.338, 9.853, 18.34], [-0.281, 6.382, 22.737], [8.848, 9.887, 24.198], [4.696, 6.319, 20.672], [4.317, 9.77, 16.854], [6.662, 6.602, 16.916], [4.342, 1.557, 18.292], [9.513, 5.15, 18.401], [8.848, 2.887, 24.2], [6.406, 2.884, 24.255], [2.306, 1.132, 23.835], [6.087, 1.135, 22.437], [8.806, 6.438, 15.217], [7.553, 4.634, 23.829], [3.39, 4.7, 20.09], [1.158, 9.881, 24.26], [-0.279, 2.884, 22.732], [8.81, 1.14, 22.244], [0.935, 2.704, 18.977], [3.533, 1.195, 20.141], [9.765, 8.06, 18.676], [9.832, 1.31, 18.551], [3.475, 6.268, 16.342], [2.307, 8.131, 23.838], [1.066, 6.994, 17.02], [5.156, 5.308, 16.689], [4.969, 6.385, 22.727], [6.083, 4.635, 22.438], [7.554, 8.133, 23.83], [7.147, 1.163, 18.175], [3.042, 1.049, 16.721], [3.56, 1.135, 22.25], [6.883, 3.884, 17.154], [6.407, 6.385, 24.253], [3.6, 9.887, 24.207], [8.553, 8.044, 20.23], [3.558, 8.138, 22.25], [3.591, 7.945, 20.142], [7.556, 1.135, 23.827], [0.835, 1.133, 22.446], [-0.278, 9.882, 22.731], [9.993, 6.353, 20.678], [8.595, 4.736, 20.192], [2.363, 2.912, 20.369], [4.969, 2.884, 22.728], [1.678, 4.625, 18.596], [1.941, 8.461, 18.942], [10.05, 3.067, 20.516], [0.833, 4.635, 22.45], [1.16, 6.382, 24.268], [3.603, 6.385, 24.204], [9.548, 9.905, 16.809], [6.408, 9.885, 24.255], [9.492, 3.776, 15.974], [4.388, 9.861, 20.524], [8.804, 4.64, 22.245], [3.556, 4.638, 22.248], [8.848, 6.384, 24.209], [4.649, 4.471, 18.514], [0.835, 8.129, 22.449], [5.946, 2.809, 18.649], [4.969, 9.885, 22.732], [8.384, 5.255, 16.715], [7.409, 9.638, 19.763], [6.085, 8.135, 22.438], [7.299, 5.914, 13.022], [7.504, 2.994, 19.971], [7.51, 10.107, 12.071], [4.44, 7.732, 18.348], [4.242, 3.338, 15.917], [6.273, 9.037, 17.635], [1.842, 0.766, 19.118], [9.893, 8.429, 14.863], [2.014, 3.185, 11.98], [2.706, 4.308, 14.082], [8.719, 1.586, 16.308], [0.735, 6.515, 18.94], [2.936, 8.156, 16.92], [9.894, 9.978, 20.498], [1.25, 6.873, 14.435], [7.497, 6.388, 19.968], [8.834, 8.018, 12.824], [1.416, 4.844, 15.888], [1.529, 2.396, 16.991], [1.712, 9.94, 16.744], [3.561, 0.782, 14.851]]}, "run_times": ["melt and quench of 2 cells with the learned potential PET-MAD, 64 runs (165 atoms): 2,070 to 5,464 s each on 4 vCPUs (AMD EPYC, Intel Xeon).", "r²SCAN relaxation, 128 runs (165 atoms): 116 to 907 s each on 16 vCPUs (AMD EPYC, Intel Xeon).", "HSE06 single point, 4 runs (165 atoms): 551 to 879 s each on 16 vCPUs (AMD EPYC, Intel Xeon)."]}